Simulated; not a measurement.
{"formula": "Sr4CdF10", "space_group": "I4/m", "property": "refractive index and optical absorption", "method": {"name": "r²SCAN by independent particles, moved to HSE06's gap, without excitons, local fields, phonons or spin–orbit coupling", "program": "dft", "known_error": "In our tests on 54 crystals with direct gaps over 1.2 eV, it missed the refractive index measured below the gap by 3% on average, while Abbe numbers were about a quarter too high, and absorption near the edge was often only half the measured."}, "notes": ["The onsets rest on HSE06's gap, which is too narrow in such halides, and leave out excitons, which lower a real edge and so take back part of that error. In our tests on five, that gap lay from 1.5 eV under the measured edge of absorption to 0.3 above it.", "The remaining notes are on the crystal's structure and ground state.", "The gap of a halide in r²SCAN is typically 25 to 35% too narrow, by our tests."], "structure": {"cell": {"a": 9.024, "c": 5.714}, "sites": [["Sr", "8h", 0.2024, 0.3993, 0], ["Cd", "2a", 0, 0, 0], ["F", "4d", 0, 0.5, 0.25], ["F", "16i", 0.0972, 0.1931, 0.2408]], "relaxed_in": "r²SCAN", "starting_structure": "a calculated one from the Alexandria database"}, "values": {"refractive_index_at_long_wavelengths": 1.48, "electronic_permittivity": 2.2, "refractive_index_at_589_nm": 1.49, "birefringence_at_long_wavelengths": 0.0, "birefringence_at_589_nm": 0.0, "abbe_number": 95, "onset_of_direct_absorption_at_1_per_μm_eV": 7.86, "onset_above_band_gap_eV": 0.33, "onset_of_direct_absorption_at_10_per_μm_eV": 8.2, "direct_absorption_at_589_nm_per_μm": 0, "efficiency_of_an_ideal_solar_cell_0.5_μm_thick_by_direct_absorption_percent": 0.0}, "ground_state": {"method": "r²SCAN", "program": "dft", "energy_above_hull_meV_per_atom": 14, "magnetic_order": "none"}, "notes_on_the_results": {"notes": ["Every transition is moved up by 1.42 eV, which makes the least direct gap 7.58 eV, as in HSE06. The band gap in HSE06 is 7.53 eV, and without phonons nothing is absorbed between the two.", "The transition across r²SCAN's least direct gap, at Γ, is forbidden or nearly so: its Kane energy 2|p|²/m is under 0.01 eV. The first transition at that point whose mean Kane energy is 1 eV or more lies 0.28 eV higher.", "The polarisations' onsets lie close together: their spread, from where one reaches 1 per μm to where all do, is 0.01 eV.", "Up to 15 eV, the mean ε₂, smoothed by 0.1 eV, has peaks of 0.81 at 9.1 eV, 1.0 at 10.6 eV and 2.9 at 13.1 eV."]}, "run_times": {"this_property": ["HSE06 single point with band energies (15 atoms, 24 k-points, bands at 1 k-point): 12 s on 16 vCPUs (Intel Xeon).", "r²SCAN single point with independent-particle optics (15 atoms, 81 k-points, 137 bands, k·p interpolation between the k-points): 1.7 min on 4 vCPUs (Intel Xeon).", "r²SCAN single point with independent-particle optics (15 atoms, 81 k-points, 1 k-point for the optics, 53 empty bands): 22 s on 4 vCPUs (Intel Xeon).", "Together these used 11 vCPU-minutes."]}}